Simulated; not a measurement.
{"formula": "La6Pd13Zn4", "space_group": "Im-3m", "property": "plasma frequency and Fermi velocity", "method": {"name": "r²SCAN", "program": "The DFT code and BoltzTraP2 26.3.1", "known_error": "In our tests on 28 metals, its plasma frequencies missed the measured ones by 13% in the median and were mostly too high, most of all in the magnets Fe and FeSn, at 1.7 and 2.6 times the measured."}, "notes": ["BoltzTraP2 interpolated the bands from 145 irreducible k-points. The sums over the Fermi surface are at 300 K, without spin–orbit coupling. The plasma frequency is Drude's, unscreened. All electrons are taken to have one mean free path λ, which isn't calculated. Correlations that make electrons heavier are left out."], "values": {"plasma_frequency_eV": 2.62, "rms_fermi_velocity_1e5_m_per_s": 3.77, "resistivity_times_mean_free_path_1e-16_ohm_m2": 28.0}, "structure": {"cell": {"a": 9.713}, "sites": [["La", "12e", 0.3046, 0, 0], ["Pd", "2a", 0, 0, 0], ["Pd", "24h", 0, 0.3286, 0.3286], ["Zn", "8c", 0.25, 0.25, 0.25]], "relaxed_in": "r²SCAN", "starting_structure": "a calculated one from the Materials Project"}, "ground_state": {"method": "r²SCAN", "program": "dft", "energy_above_hull_meV_per_atom": 0, "magnetic_order": "none"}, "notes_on_the_results": {"notes": ["On their own k-mesh, these sums have 0.37 states per eV and atom at the Fermi level."]}, "run_times": {"this_property": ["r²SCAN single point with band energies, 7 runs (23 atoms, 5×5×5 k-mesh): from 16 s (bands at 16 k-points) to 77 s (bands at 320 k-points) on 16 vCPUs, summing to 5.9 min.", "BoltzTraP2, band interpolation and Boltzmann transport, 4 runs (23 atoms, 7 bands): from 3 s (145 irreducible k-points) to 4 s (56 irreducible k-points) on 4 vCPUs (Intel Xeon), summing to 15 s.", "Together these used 96 vCPU-minutes."]}}